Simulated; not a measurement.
{"formula": "Sn6GeF16", "space_group": "C2/c", "property": "band gap", "method": {"name": "HSE06, without phonons or spin–orbit coupling, but for the values that name the coupling", "program": "dft"}, "notes": ["HSE06's band edges were sought on its k-mesh, at points where the ground state's bands lie at or near their edges, and where its own levels pointed to a narrower gap. So a place that symmetry doesn't fix is usually taken from those bands, and is only rough.", "The change that spin–orbit coupling makes to the gap is from HSE06 made self-consistent with it.", "Coordinates of k are in the reciprocal axes of the conventional cell."], "values": {"band_gap_eV": 4.7, "gap_type": "direct", "valence_top_at": "near k = (1, 0.38, 0)", "conduction_bottom_at": "near k = (1, 0.38, 0)", "least_direct_gap_eV": 4.7, "band_gap_with_spin_orbit_eV": 4.69, "least_direct_gap_with_spin_orbit_eV": 4.69}, "structure": {"cell": {"a": 17.626, "b": 7.593, "c": 10.849, "beta": 91.09}, "sites": [["Sn", "8f", 0.0682, 0.166, 0.3933], ["Sn", "8f", 0.1414, 0.3946, 0.0285], ["Sn", "8f", 0.2082, 0.0908, 0.6791], ["Ge", "4e", 0, 0.6727, 0.25], ["F", "8f", 0.0424, 0.3287, 0.5997], ["F", "8f", 0.0659, 0.1591, 0.8004], ["F", "8f", 0.0666, 0.4935, 0.7988], ["F", "8f", 0.1308, 0.0031, 0.5095], ["F", "8f", 0.1487, 0.1372, 0.2506], ["F", "8f", 0.1583, 0.3413, 0.4528], ["F", "8f", 0.2198, 0.4924, 0.1567], ["F", "8f", 0.2336, 0.368, 0.904]], "relaxed_in": "r²SCAN+rVV10", "starting_structure": "a guess, made by putting other elements into another crystal's structure, and relaxing or resizing it with learned potentials"}, "ground_state": {"method": "r²SCAN+rVV10", "program": "dft", "energy_above_hull_meV_per_atom": 0, "band_gap_eV": 4.0, "band_gap_with_spin_orbit_eV": 3.98, "magnetic_order": "none"}, "notes_on_the_results": {"on_the_method": {"known_error": "In our tests on ten ionic halides to which it gave 4 to 6 eV, HSE06 was 1.1 to 2.6 eV narrower than the measured band gap."}}, "run_times": {"this_property": ["HSE06 single point with band energies, 2 runs (46 atoms, 9 k-points): 29 s (bands at 2 k-points) and 48 s (bands at 7 k-points) on 32 vCPUs (AMD EPYC).", "HSE06+SOC single point with band energies (46 atoms, 9 k-points, bands at 2 k-points): 4.3 min on 32 vCPUs (Intel Xeon).", "Together these used 3.0 vCPU-hours."]}}